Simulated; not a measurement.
{"formula": "Si2Te3S", "space_group": "Cm", "property": "phonon spectrum", "method": {"name": "harmonic phonons by finite displacements in r²SCAN+rVV10", "program": "Our DFT code for the forces and phonopy 4.13 for the interpolation, with our own scripts for the force constants and sums", "known_error": "In our tests of r²SCAN, 11 of 136 crystals with a measured structure had an imaginary mode, and in 7 crystals whose lowest mode was at 20i to 73i cm⁻¹, VASP's lay within 9 cm⁻¹ of it."}, "notes": ["The LO–TO splitting is from Born charges and ε∞ found by perturbation theory in our DFT code with r²SCAN.", "The optical frequencies at Γ are without the shift of the longitudinal modes.", "The zone's boundary is listed only where a wave doubles the cell.", "A negative frequency is an imaginary one.", "Wavevectors q are in the reciprocal axes of the conventional cell.", "The values leave out spin–orbit coupling.", "The remaining notes are on the crystal's structure and ground state.", "Without spin–orbit coupling, a narrow gap in r²SCAN+rVV10 of a compound of Sb, Te, Hg or Tl can be too wide as well as too narrow."], "caution": "Some of these results are doubtful; see the notes after them.", "structure": {"cell": {"a": 11.691, "b": 6.172, "c": 6.511, "beta": 122.79}, "sites": [["Si", "4b", 0, 0.2403, 0], ["Te", "2a", 0.1334, 0, 0.366], ["Te", "2a", 0.3617, 0, 0.0793], ["Te", "2a", 0.6264, 0, 0.8926], ["S", "2a", 0.894, 0, 0.717]], "relaxed_in": "r²SCAN+rVV10", "starting_structure": "a calculated one from the Open Quantum Materials Database"}, "values": {"has_imaginary_modes": null, "highest_frequency_cm-1": 528, "optical_frequencies_at_gamma_cm-1": [46, 70, 86, 86, 97, 127, 146, 192, 230, 305, 323, 381, 421, 424, 519], "highest_longitudinal_frequency_at_gamma_cm-1": 522, "frequencies_at_zone_boundary_cm-1": {"q = (0, 0, 1/2)": [-8, 12, 31, 51, 68, 78, 87, 95, 127, 147, 192, 232, 304, 323, 386, 420, 432, 524], "q = (1, 0, 1/2)": [23, 24, 33, 49, 64, 82, 89, 96, 122, 150, 191, 232, 305, 322, 390, 421, 431, 523], "q = (1/2, 1/2, 0)": [24, 35, 51, 58, 70, 73, 89, 100, 128, 133, 196, 226, 317, 350, 385, 411, 462, 517], "q = (1, 0, 0)": [26, 32, 44, 52, 69, 79, 80, 93, 121, 150, 190, 234, 305, 322, 391, 421, 438, 528], "q = (1/2, 1/2, 1/2)": [33, 39, 50, 59, 68, 72, 89, 100, 128, 133, 196, 226, 317, 349, 391, 409, 457, 519]}, "dispersion_cm-1": {"(ζ, 0, 0)": {"ζ = 0": [0, 0, 0, 46, 70, 86, 86, 97, 128, 146, 192, 230, 305, 323, 389, 421, 425, 520], "ζ = 1/12*": [-5, 3, 9, 46, 70, 86, 86, 97, 128, 146, 192, 231, 305, 323, 389, 421, 425, 520], "ζ = 1/4*": [8, 10, 19, 46, 70, 85, 86, 96, 127, 147, 192, 231, 305, 323, 389, 421, 427, 521], "ζ = 1/2*": [18, 22, 32, 47, 70, 83, 84, 95, 124, 149, 191, 232, 305, 323, 390, 421, 431, 524], "ζ = 3/4*": [24, 30, 40, 50, 69, 81, 81, 93, 122, 150, 191, 234, 305, 322, 391, 421, 436, 526], "ζ = 1": [26, 32, 44, 52, 69, 79, 80, 93, 121, 150, 190, 234, 305, 322, 391, 421, 438, 528]}, "(0, ζ, 0)": {"ζ = 0": [0, 0, 0, 46, 70, 86, 86, 97, 127, 146, 192, 230, 306, 344, 381, 424, 466, 519], "ζ = 1/4*": [10, 22, 51, 56, 68, 77, 80, 99, 130, 139, 194, 229, 311, 348, 383, 418, 468, 517], "ζ = 1/2*": [20, 34, 54, 61, 69, 71, 88, 101, 128, 133, 196, 226, 317, 350, 385, 411, 464, 518], "ζ = 3/4*": [35, 42, 50, 55, 65, 71, 75, 100, 128, 142, 194, 230, 311, 337, 387, 418, 447, 524], "ζ = 1": [26, 32, 44, 52, 69, 79, 80, 93, 121, 150, 190, 234, 305, 322, 391, 421, 438, 528]}, "(0, 0, ζ)": {"ζ = 0": [0, 0, 0, 46, 71, 86, 87, 97, 127, 146, 192, 231, 305, 323, 381, 421, 430, 522], "ζ = 1/8*": [-3, 2, 17, 45, 69, 86, 86, 97, 127, 146, 192, 231, 305, 323, 382, 421, 430, 522], "ζ = 1/4*": [-6, 8, 29, 45, 67, 84, 87, 96, 127, 146, 192, 231, 304, 323, 383, 420, 431, 523], "ζ = 3/8*": [-7, 11, 32, 48, 67, 80, 87, 95, 127, 147, 192, 232, 304, 323, 385, 420, 431, 523], "ζ = 1/2": [-8, 12, 31, 51, 68, 78, 87, 95, 127, 147, 192, 232, 304, 323, 386, 420, 432, 524]}}, "density_of_states": {"bin_width_cm-1": 40, "percent_of_modes": [12, 22, 10, 11, 6, 6, 0, 6, 6, 6, 7, 4, 2, 3], "percent_imaginary": "<0.1"}, "mean_frequency_cm-1": null, "zero_point_energy_meV_per_atom": null, "vibrational_entropy_J_per_K_mol_atoms": null, "isochoric_heat_capacity_J_per_K_mol_atoms": null}, "ground_state": {"method": "r²SCAN+rVV10", "program": "our DFT code", "energy_above_hull_meV_per_atom": 52, "magnetic_order": "none"}, "notes_on_the_results": {"notes": ["The force constants are from frozen waves at 6 distinct wavevectors, on a superlattice that is at least 12 Å across. One more wave was calculated, where the interpolation was imaginary.", "It isn't settled whether any mode is imaginary. The lowest calculated mode is 8i cm⁻¹ at q = (0, 0, 1/2). That mode's stiffness is within the calculation's noise of zero. It has 82% of its kinetic energy on Te and 12% on Si, and moves the atoms mostly along b.", "The sums over the modes don't count as values, since they need every mode to be real, which is in doubt. With every imaginary mode taken as a real one of the same size, the sums over the zone give a mean frequency of 200 cm⁻¹, a zero-point energy of 37.1 meV per atom, and at 298 K an entropy of 37.1 and a heat capacity of 22.3 J/(K·mol of atoms). The lowest gap in the spectrum runs from 102 to 121 cm⁻¹.", "The dispersion's lines are in the reciprocal axes of the conventional cell, and run from Γ up to the wave that doubles the primitive cell. A point with * is interpolated, which is least sure for the lowest branches, and can make a real mode imaginary. At ζ = 0 the longitudinal modes have their shift for that direction. Here the interpolation may well make the lowest modes too soft."]}, "run_times": {"this_property": ["Our DFT code, r²SCAN+rVV10 single point, 114 runs: from 11 s (6 atoms, 384 k-points) to 39 s (18 atoms, 98 k-points) on 16 vCPUs (AMD EPYC), summing to 50 min.", "Our DFT code, r²SCAN+rVV10 single point (6 atoms, 294 k-points): 32 s on 4 vCPUs (AMD EPYC).", "Our DFT code, r²SCAN DFPT permittivity and Born charges with their ground state (6 atoms, 120 k-points, further k-points of its own for the field's response): 25 s on 16 vCPUs (AMD EPYC).", "phonopy, phonon spectrum and thermal properties from given force constants (6 atoms): 3 s on 4 vCPUs (AMD EPYC).", "phonopy, phonon density of states from given force constants (6 atoms): 2 s on 4 vCPUs (AMD EPYC).", "phonopy, phonon dispersion from given force constants (6 atoms): 2 s on 4 vCPUs (AMD EPYC).", "Together these used 13 vCPU-hours."]}}